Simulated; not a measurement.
{"material": "amorphous Y₀.₆Si₀.₄O₁.₇ on GaN", "family": "amorphous insulators on GaN and silicon carbide", "design": {"channel": "GaN", "host": "Y", "guest": "Si", "share": 0.4, "nitrogen": 0}, "what": "one cell of amorphous Y₀.₆Si₀.₄O₁.₇", "formula": "Y24O68Si16", "method": "Quenched from the melt with the learned potential PET-MAD, which also gave the vibrations, and relaxed with its cell in r²SCAN (our DFT code). The gap with vibrations is from one snapshot, so its difference from the gap at rest is noisy. A gap is at Γ. It passes over one filled level for every 20 anions, and up to as many empty ones that are spread over fewer than ten atoms. The optical permittivity is from r²SCAN in VASP.", "check_against_measurements": {"summary": "Barriers for holes were compared with 18 photoemission values from three groups, mostly of simple oxides on GaN. A change of insulator within one group's values was 0.63 eV off, against 1.03 eV for predicting no change, but among the metal oxides alone it was hardly better than predicting no change. Barriers for electrons failed the same check (1.6 eV off, no better than no change), and oxynitrides, the interface's own dipole and the other properties are unchecked.", "properties": {"barrier for holes": {"bar": "missed, with an error in a change of 0.63 eV, where 0.5 was allowed and predicting no change gives 1.03", "least_change_taken_as_resolved": "0.65 eV"}}, "failed": {"barrier for electrons": "an error in a change of 1.63 eV, against a bar of 0.50 and 1.60 for predicting no change"}}, "known_limit": "Against 12 measured cases on GaN and SiC, ten of this method's conduction edges were within about 0.8 eV, as often high as low. MgO's was about 3 eV too low, and that of an oxide of Al and Ti 1.5 eV too high. So a change in the barrier for electrons between insulators was no better than predicting none.", "caveats": ["By our own rule, a cell is partly crystallised if its cations' strongest Bragg peak is over half a perfect crystal's. Glassy ones have 0.15 to 0.4 of it, and some lie between.", "The hybrid's gaps of these glasses can miss those of real films by about 2 eV either way. Silica's is 9.9 eV against a measured 8.9 (Afanas'ev and Stesmans, 2000), and MgO's barriers on GaN are 2.3 eV for holes and 0.1 for electrons, against a measured 1.2 and 2.8 (Supardan and colleagues, 2019)."], "quench_ps": 14.1, "partly_crystallised": false, "density_g_cm3": 4.145, "optical_permittivity_zz": 3.163, "gap_ev": {"r2scan": 4.616, "hse06": 5.702, "dielectric_dependent_pbe0": 7.075, "dielectric_dependent_pbe0_with_vibrations": 6.759}, "cations": {"Si": {"anions_around": 4.0, "median_bond_angstrom": 1.63}, "Y": {"anions_around": 7.125, "median_bond_angstrom": 2.346}}, "largest_force_left_ev_angstrom": 0.038, "structure_from_learned_potential": {"lattice_angstrom": [[11.405, 0.0, 0.0], [0.0, 11.405, 0.0], [0.0, 0.0, 11.405]], "sites_fractional": [["Si", 0.8295, 0.277, 0.1592], ["O", 0.443, 0.8926, 0.7978], ["O", 0.2136, 0.2677, 0.0343], ["Si", 0.6675, 0.0541, 0.8871], ["Y", 0.0727, 0.1636, 0.181], ["O", 0.258, 0.1064, 0.2188], ["O", 0.9501, 0.2906, 0.0828], ["Y", 0.5587, 0.3905, 0.0763], ["O", 0.3881, 0.8041, 0.3547], ["O", 0.0468, 0.72, 0.9493], ["O", 0.7641, 0.6009, 0.3162], ["O", 0.8184, 0.2698, 0.6955], ["O", 0.6549, 0.5514, 0.0294], ["O", 0.2015, 0.1225, 0.4514], ["Y", 0.8514, 0.0177, 0.3982], ["Si", 0.079, 0.1566, 0.5149], ["Y", 0.3938, 0.5262, 0.3294], ["O", 0.1746, 0.5182, 0.8302], ["Si", 0.1976, 0.8194, 0.6392], ["Y", 0.3156, 0.2425, 0.3475], ["O", 0.0009, 0.4598, 0.404], ["Si", 0.3203, 0.8832, 0.8688], ["Y", 0.4423, 0.2855, 0.8191], ["Y", 0.3876, 0.0042, 0.6173], ["O", 0.8359, 0.6968, 0.7401], ["O", 0.9485, 0.6317, 0.1377], ["O", 0.0207, 0.486, 0.6597], ["Y", 0.911, 0.3753, 0.5597], ["O", 0.1355, 0.3145, 0.2814], ["O", 0.9841, 0.9757, 0.8015], ["O", 0.8166, 0.7138, 0.9669], ["O", 0.1863, 0.4865, 0.0669], ["Y", 0.1613, 0.1006, 0.8082], ["Si", 0.4226, 0.7825, 0.2163], ["O", 0.5528, 0.6321, 0.7767], ["Y", 0.0648, 0.3869, 0.945], ["O", 0.6364, 0.3777, 0.8243], ["O", 0.3325, 0.1556, 0.7272], ["O", 0.1224, 0.8073, 0.2401], ["Y", 0.5533, 0.5193, 0.618], ["Si", 0.9371, 0.6441, 0.9977], ["O", 0.9003, 0.8397, 0.2953], ["Si", 0.9795, 0.9527, 0.6618], ["Y", 0.874, 0.9096, 0.9529], ["Y", 0.729, 0.5562, 0.8573], ["Y", 0.9639, 0.6445, 0.3387], ["O", 0.1211, 0.2791, 0.8053], ["Si", 0.713, 0.4684, 0.3112], ["O", 0.6509, 0.9699, 0.3495], ["O", 0.1561, 0.5669, 0.2878], ["Y", 0.1934, 0.4044, 0.6681], ["Y", 0.7224, 0.7034, 0.1412], ["Si", 0.598, 0.3002, 0.4746], ["O", 0.5831, 0.4674, 0.2558], ["Y", 0.6079, 0.8154, 0.7261], ["O", 0.2288, 0.6882, 0.6769], ["O", 0.9505, 0.1684, 0.4561], ["O", 0.0472, 0.0071, 0.3133], ["O", 0.2334, 0.9085, 0.7491], ["O", 0.0745, 0.0581, 0.6232], ["O", 0.3704, 0.8976, 0.155], ["O", 0.3661, 0.3779, 0.1879], ["O", 0.09, 0.2848, 0.5691], ["O", 0.383, 0.4429, 0.9651], ["O", 0.699, 0.3996, 0.4421], ["O", 0.8132, 0.3891, 0.2476], ["O", 0.8489, 0.1497, 0.2285], ["O", 0.6398, 0.1718, 0.432], ["O", 0.0032, 0.9598, 0.0979], ["O", 0.3901, 0.446, 0.7085], ["Y", 0.2519, 0.9489, 0.3377], ["O", 0.6805, 0.7103, 0.5711], ["O", 0.7119, 0.936, 0.8218], ["Y", 0.6895, 0.057, 0.135], ["Y", 0.351, 0.5917, 0.8365], ["O", 0.4712, 0.3392, 0.4314], ["O", 0.2549, 0.8854, 0.5301], ["O", 0.4609, 0.2393, 0.9959], ["O", 0.5657, 0.0299, 0.9833], ["O", 0.8696, 0.9536, 0.5769], ["O", 0.5226, 0.1215, 0.2318], ["O", 0.2981, 0.7586, 0.9318], ["O", 0.5354, 0.8994, 0.575], ["O", 0.7844, 0.0861, 0.9619], ["O", 0.2778, 0.9999, 0.9391], ["O", 0.4279, 0.0667, 0.4284], ["Si", 0.0117, 0.8981, 0.2258], ["Y", 0.3922, 0.0816, 0.0753], ["O", 0.5626, 0.7608, 0.2247], ["O", 0.6247, 0.1561, 0.79], ["O", 0.7547, 0.8868, 0.1034], ["O", 0.3634, 0.6584, 0.1761], ["Si", 0.8024, 0.6464, 0.6101], ["O", 0.7042, 0.2659, 0.0954], ["Si", 0.5545, 0.0751, 0.3624], ["Si", 0.2899, 0.3867, 0.0655], ["Y", 0.5704, 0.7828, 0.4283], ["Si", 0.1309, 0.4399, 0.3513], ["O", 0.9261, 0.5257, 0.9172], ["O", 0.0534, 0.8262, 0.6403], ["O", 0.9069, 0.6569, 0.5191], ["O", 0.596, 0.3035, 0.6199], ["Si", 0.6877, 0.2766, 0.7356], ["O", 0.249, 0.4245, 0.4362], ["O", 0.7578, 0.5116, 0.6431], ["Y", 0.0401, 0.6421, 0.7533], ["Y", 0.1824, 0.6751, 0.1065], ["O", 0.4901, 0.6067, 0.4669]]}, "structure_after_r2scan": {"lattice_angstrom": [[11.128, -0.076, 0.121], [-0.076, 11.274, 0.382], [0.121, 0.382, 11.736]], "sites_fractional": [["Si", 0.8294, 0.2809, 0.158], ["O", 0.4572, 0.8973, 0.7838], ["O", 0.2073, 0.2804, 0.0531], ["Si", 0.6607, 0.045, 0.8946], ["Y", 0.0727, 0.1719, 0.1852], ["O", 0.2591, 0.1075, 0.2218], ["O", 0.952, 0.2957, 0.08], ["Y", 0.551, 0.3815, 0.0817], ["O", 0.3829, 0.7942, 0.3563], ["O", 0.0475, 0.7274, 0.949], ["O", 0.7635, 0.6009, 0.3144], ["O", 0.815, 0.2588, 0.7087], ["O", 0.6452, 0.5448, 0.0215], ["O", 0.1976, 0.1326, 0.4492], ["Y", 0.8463, 0.025, 0.4074], ["Si", 0.0774, 0.159, 0.5198], ["Y", 0.4009, 0.5256, 0.3338], ["O", 0.1782, 0.5199, 0.8287], ["Si", 0.1984, 0.8217, 0.6427], ["Y", 0.3175, 0.2421, 0.3404], ["O", 0.9959, 0.4567, 0.4148], ["Si", 0.3325, 0.8912, 0.8583], ["Y", 0.412, 0.2827, 0.8237], ["Y", 0.4009, 0.0021, 0.608], ["O", 0.8335, 0.6915, 0.7306], ["O", 0.9361, 0.6372, 0.1347], ["O", 0.0192, 0.4778, 0.674], ["Y", 0.9083, 0.37, 0.5726], ["O", 0.1309, 0.3187, 0.286], ["O", 0.9794, 0.977, 0.7969], ["O", 0.8121, 0.7124, 0.9581], ["O", 0.1781, 0.5016, 0.0632], ["Y", 0.1659, 0.1066, 0.7744], ["Si", 0.4169, 0.7811, 0.2212], ["O", 0.5611, 0.6359, 0.7699], ["Y", 0.0769, 0.3855, 0.9388], ["O", 0.6253, 0.377, 0.8096], ["O", 0.3435, 0.1515, 0.7015], ["O", 0.1068, 0.8063, 0.2473], ["Y", 0.5608, 0.5189, 0.6223], ["Si", 0.9346, 0.6449, 0.9973], ["O", 0.8851, 0.8508, 0.3065], ["Si", 0.97, 0.9448, 0.6656], ["Y", 0.8802, 0.9109, 0.9584], ["Y", 0.7259, 0.5507, 0.8566], ["Y", 0.961, 0.6504, 0.3358], ["O", 0.1921, 0.2845, 0.8204], ["Si", 0.716, 0.4654, 0.3092], ["O", 0.6523, 0.973, 0.3402], ["O", 0.1448, 0.5692, 0.2816], ["Y", 0.2011, 0.4163, 0.659], ["Y", 0.7123, 0.6916, 0.1324], ["Si", 0.598, 0.2938, 0.4764], ["O", 0.5853, 0.468, 0.2525], ["Y", 0.6348, 0.8203, 0.7116], ["O", 0.2342, 0.6885, 0.6798], ["O", 0.9468, 0.1804, 0.4659], ["O", 0.0439, 0.0103, 0.32], ["O", 0.2394, 0.9101, 0.7436], ["O", 0.0717, 0.0406, 0.61], ["O", 0.3529, 0.8938, 0.1595], ["O", 0.3627, 0.387, 0.1904], ["O", 0.0935, 0.2635, 0.6066], ["O", 0.3815, 0.4507, 0.9718], ["O", 0.7048, 0.3919, 0.4377], ["O", 0.8146, 0.3928, 0.2385], ["O", 0.8482, 0.1529, 0.2343], ["O", 0.6373, 0.1649, 0.434], ["O", 0.9996, 0.9736, 0.1082], ["O", 0.391, 0.4526, 0.7109], ["Y", 0.2483, 0.947, 0.3426], ["O", 0.6876, 0.7051, 0.5615], ["O", 0.7102, 0.9289, 0.8359], ["Y", 0.6947, 0.049, 0.1358], ["Y", 0.3576, 0.5988, 0.8364], ["O", 0.4699, 0.3317, 0.4298], ["O", 0.2562, 0.8877, 0.5306], ["O", 0.4576, 0.238, 0.9942], ["O", 0.5606, 0.0178, 0.9962], ["O", 0.8534, 0.945, 0.5889], ["O", 0.5263, 0.1324, 0.2267], ["O", 0.3083, 0.7649, 0.9286], ["O", 0.551, 0.8985, 0.5622], ["O", 0.7812, 0.0845, 0.9608], ["O", 0.2896, 0.0105, 0.9194], ["O", 0.4233, 0.0589, 0.4157], ["Si", 0.0016, 0.9069, 0.2349], ["Y", 0.3845, 0.0782, 0.0736], ["O", 0.5609, 0.7657, 0.2253], ["O", 0.6113, 0.1474, 0.7979], ["O", 0.7578, 0.8763, 0.1028], ["O", 0.3612, 0.6569, 0.1808], ["Si", 0.8117, 0.6433, 0.603], ["O", 0.7064, 0.2652, 0.0925], ["Si", 0.5548, 0.0779, 0.3543], ["Si", 0.2834, 0.4023, 0.0739], ["Y", 0.5758, 0.7803, 0.4225], ["Si", 0.1247, 0.4408, 0.3523], ["O", 0.9306, 0.5271, 0.9216], ["O", 0.0503, 0.8206, 0.6529], ["O", 0.922, 0.6623, 0.5163], ["O", 0.5974, 0.2947, 0.6161], ["Si", 0.6775, 0.2686, 0.7381], ["O", 0.2434, 0.426, 0.4365], ["O", 0.7668, 0.5047, 0.6359], ["Y", 0.0392, 0.6378, 0.7608], ["Y", 0.1798, 0.6877, 0.1085], ["O", 0.4984, 0.5977, 0.4653]]}, "run_times": ["r²SCAN and HSE06 on the channel's crystal in our DFT code (4 atoms): 11 s on 16 vCPUs (Intel Xeon).", "melt, quench and vibrations of the glass with PET-MAD, 6 runs (108 atoms): 786 to 2,354 s each on 4 vCPUs (AMD EPYC, Intel Xeon).", "r²SCAN relaxation of the glass in our DFT code, 6 runs (108 atoms): 112 to 362 s each on 16 vCPUs (AMD EPYC, Intel Xeon).", "levels of the glass in our DFT code, once with HSE06 and twice with dielectric-dependent PBE0, 6 runs (108 atoms): 221 to 355 s each on 16 vCPUs (AMD EPYC, Intel Xeon).", "melt and quench of the insulator on the channel with PET-MAD, 10 runs (285 atoms): 1,086 to 1,793 s each on 16 vCPUs (AMD EPYC).", "r²SCAN relaxation of the stack in our DFT code, 10 runs (375 atoms): 290 to 603 s each on 16 vCPUs (AMD EPYC, Intel Xeon)."]}